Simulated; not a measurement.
{"material": "amorphous Zn₄₂Ge₂₅In₁₇Al₁₆ oxide", "family": "amorphous oxide semiconductors", "design": {"base": "Zn", "second": "Ge", "second_percent": 25, "third": "In", "third_percent": 17, "fourth": "Al", "fourth_percent": 16}, "nominal_atomic_percent": {"Al": 6.63, "Ge": 10.35, "In": 7.04, "O": 58.59, "Zn": 17.39}, "method": "The learned potential PET-MAD-S 1.6 cooled 6 melts of about 102 atoms (starting temperature 3200 to 3500 K) at 71 to 220 K/ps, with its pressure corrected to DFT's, to 45% of their starting temperature, and then to 300 K in a few ps. r²SCAN+rVV10 then relaxed each glass's atoms and volume at 0 K. Springs kept the hot anions from pairing. So fast a quench leaves more disorder than a real glass has, and the composition may really crystallise or unmix. VASP then calculated the cells in r²SCAN+rVV10 at one k-point, without spin. A cell counts as relaxed if no force is over 0.15 eV/Å. A learned potential proposes how the ions follow a strain or a field, and directions in which it slides are pinned. That can leave one cell's modulus a fifth too high. The moduli are Voigt's averages, an upper bound. Neighbours are counted within 1.32 times the cation's usual distance to its three nearest anions, and their means are over the cations. The mean bond length averages each kind of bond's median. The formation energy is from the elements' crystals and molecules, whose runs had their own cutoff and k-meshes, with no correction. The electrons' responses are plain r²SCAN's. The spectrum is of independent electrons on a finer mesh, with the empty bands raised by HSE06's shift. Tauc's line is fitted where α is 30,000 to 200,000 per cm, and no gap is given where it ends well below the cells' lowest transitions. The index is at 633 nm, from ε∞ in a finite field, with that spectrum's dispersion.", "check_against_measurements": {"summary": "Against measurements on dense films and bulk glasses of oxides and oxynitrides, this method's mean error, and its root-mean-square error in a change, were: density 1% low and 5% (45 cases); Young's modulus 18% low and 21% (29 cases); index 1% high and 3% (34 cases); dielectric constant κ 3% low and 37% (76 cases); Tauc gap 13% low and 23% (31 cases, and 1 with no value). Over amorphous materials of all sorts, they were 1% high and 2% for 50 bond lengths, and 1% high and 13% for 53 coordination numbers. No formation energy or thermal conductivity was compared.", "properties": {"density": {"bar": "met", "least_change_taken_as_resolved": "12%"}, "Young's modulus": {"bar": "missed, with an error in a change of 21% (23% among films), against a bar of 11% and 64% for predicting no change", "least_change_taken_as_resolved": "26%"}, "refractive index": {"bar": "missed, with an error in a change of 4.1% among films, against a bar of 3.5% and 19% for predicting no change", "least_change_taken_as_resolved": "7%"}, "dielectric constant κ": {"bar": "missed, with an error in a change of 37% (45% among films), against a bar of 15% and 90% for predicting no change", "least_change_taken_as_resolved": "57%"}, "mean bond length": {"bar": "missed, with an error in a change of 2.7% among films, against a bar of 2% and 22% for predicting no change", "least_change_taken_as_resolved": "4%"}, "mean coordination number": {"bar": "missed, with an error in a change of 13% (15% among films), against a bar of 10% and 69% for predicting no change", "least_change_taken_as_resolved": "17%"}}}, "density_g_per_cm3": {"mean": 5.12, "standard_error": 0.049, "cells": 6}, "youngs_modulus_gpa": {"mean": 93.153, "standard_error": 3.94, "cells": 6}, "refractive_index": {"mean": 1.907, "standard_error": 0.006, "cells": 4}, "static_dielectric_constant": {"mean": 11.954, "standard_error": 0.283, "cells": 4}, "mean_coordination": {"mean": 4.573, "standard_error": 0.057, "cells": 6}, "mean_bond_length_angstrom": {"mean": 1.948, "standard_error": 0.007, "cells": 6}, "formation_energy_ev_per_atom": {"mean": -1.942, "standard_error": 0.007, "cells": 6}, "reuss_lower_bound_on_youngs_modulus_gpa": 84.944, "neighbours": {"Al": {"O": {"number": 4.366, "median_distance_angstrom": 1.78}}, "Ge": {"O": {"number": 4.302, "median_distance_angstrom": 1.78}}, "In": {"O": {"number": 5.674, "median_distance_angstrom": 2.163}}, "O": {"Al": {"number": 0.5, "median_distance_angstrom": 1.78}, "Ge": {"number": 0.757, "median_distance_angstrom": 1.78}, "In": {"number": 0.682, "median_distance_angstrom": 2.163}, "Zn": {"number": 1.293, "median_distance_angstrom": 1.998}}, "Zn": {"O": {"number": 4.368, "median_distance_angstrom": 1.998}}}, "notes_on_the_results": {"remarks": ["1 of the 6 melts showed Bragg peaks at first, and ended amorphous only when cooled again, faster.", "HSE06's highest filled and lowest empty levels at Γ, which may be a defect's, lie 3.25, 2.66, 3.04, 3.01 eV apart in the cells. It puts the six levels on each side of the gap 1.25 eV further apart, on average, than r²SCAN does.", "No Tauc gap is given, since the fitted line ends below the cells' lowest transitions.", "The cells' own indices are 1.908, 1.895, 1.902, 1.924, and those cells' mean density is 5.185 g/cm³."]}, "run_times": ["melt and quench on the learned potential PET-MAD-S 1.6 (with VASP's single points, to correct its pressure), 6 runs (99 to 104 atoms): 2,093 to 5,571 s each on 16 vCPUs (AMD EPYC, Intel Xeon).", "r²SCAN+rVV10 relaxation in VASP, 6 runs (99 to 104 atoms): 675 to 2,714 s each on 16 vCPUs (AMD EPYC, Intel Xeon).", "r²SCAN response to a field in VASP, 4 runs (99 to 104 atoms): 1,476 to 3,103 s each on 16 vCPUs (AMD EPYC, Intel Xeon).", "r²SCAN+rVV10 force constants in VASP, 4 runs (99 to 104 atoms): 1,589 to 1,900 s each on 16 vCPUs (AMD EPYC, Intel Xeon).", "r²SCAN+rVV10 elastic constants in VASP, 6 runs (99 to 104 atoms): 2,066 to 5,573 s each on 16 vCPUs (AMD EPYC, Intel Xeon).", "HSE06 levels in VASP, 4 runs (99 to 104 atoms): 231 to 422 s each on 16 vCPUs (AMD EPYC).", "r²SCAN optical spectrum in VASP, 4 runs (99 to 104 atoms): 1,080 to 2,707 s each on 16 vCPUs (AMD EPYC, Intel Xeon)."]}